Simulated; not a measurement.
{"formula": "AuSbTe", "space_group": "P2_1/c", "property": "one free layer's structure and bands, and the energy to peel it off the crystal", "method": {"name": "r²SCAN+rVV10, with HSE06 for the gap that is marked so", "program": "dft", "known_error": "In our tests its exfoliation energies lay within the wide scatter of measurements for three crystals and 35% under the one measurement for a fourth, the gaps of 11 monolayers were on average a fifth narrower than tunnelling spectra give on a substrate (which itself narrows them), and the ionisation energies of three dichalcogenides were within 0.15 eV of the usual values on a substrate, so that with the narrow gaps their affinities came out 0.4 to 0.6 eV too large, while wide-gap BN's ionisation energy was 1.5 eV too small. Those tests were all without HSE06."}, "notes": ["Energies are for each Å² that the layer has in the crystal.", "Here k is in the reciprocal vectors of the layer's cell.", "The layer's other figures leave out spin–orbit coupling.", "The layer was relaxed with about 14 Å of vacuum between its images, keeping its symmetry, and wasn't tested for distortions or unstable vibrations. Its cell is converged to about 0.3% by its stress, with any steps made between relaxations in fixed cells.", "The space group and the ground state are the bulk crystal's, as are the sizes of the errors in the later notes, though their warnings about the method hold for the layer too."], "caution": "Some of these results are doubtful; see the notes after them.", "structure": {"free_layer": {"layer_group_in_its_standard_setting": "c2/m11", "cell": {"a": 6.086, "b": 6.086, "gamma": 95.74}, "columns": ["element", "x", "y", "height_Å"], "atoms": [["Au", 0.2378, 0.2378, 0.0], ["Au", 0.7622, 0.7622, 0.0], ["Sb", 0.6404, 0.3596, -0.956], ["Sb", 0.3596, 0.6404, 0.956], ["Te", 0.1658, 0.8342, -1.232], ["Te", 0.8342, 0.1658, 1.232]], "relaxed_in": "r²SCAN+rVV10"}, "bulk_crystal": {"cell": {"a": 6.491, "b": 8.512, "c": 6.478, "beta": 101.37}, "sites": [["Au", "4e", 0.245, 0.011, 0.2368], ["Sb", "4e", 0.3719, 0.1144, 0.6316], ["Te", "4e", 0.1647, 0.6108, 0.336]], "relaxed_in": "r²SCAN+rVV10", "starting_structure": "a calculated one from the Alexandria database"}}, "values": {"exfoliation_energy_meV_per_Å2": 23.8, "exfoliation_energy_meV_per_atom": 163, "exfoliation_energy_without_relaxing_the_layer_meV_per_Å2": 28.7, "layer_band_gap_eV": 0.86, "layer_gap_is_direct": false, "layer_least_direct_gap_eV": 1.46, "layer_valence_top_at": "k = (0.5, −0.5)", "layer_conduction_bottom_at": "a point near k = (0.3, 0.3)", "layer_band_gap_hse06_eV": 1.06, "layer_band_gap_with_spin_orbit_eV": 0.74, "layer_ionisation_energy_eV": 4.66, "layer_electron_affinity_eV": 3.8, "layer_magnetic_order": "none", "layer_thickness_between_outermost_nuclei_Å": 2.46, "layer_strain_when_freed_percent": {"least": -10.0, "greatest": -0.6}, "layer_spacing_in_the_crystal_Å": 4.26, "shortest_contact_between_layers_Å": 3.4}, "ground_state": {"method": "r²SCAN+rVV10", "program": "dft", "energy_above_hull_meV_per_atom": 39, "magnetic_order": "none"}, "notes_on_the_results": {"notes": ["Where the edges lie is less sure than the gap, since other valleys may come close.", "In HSE06, by the DFT code, at the same positions and without spin–orbit coupling, the layer's gap is 1.06 eV, indirect by 0.67 eV. The crystal's gap in HSE06 is 0.15 eV.", "In the DFT code's r²SCAN+rVV10, the layer's gap is 0.74 eV with spin–orbit coupling and 0.86 eV without.", "The shortest contact between the crystal's layers is Au–Sb, which may be partly a chemical bond, unlike those in the van der Waals crystals of our tests.", "The remaining notes are on the crystal's structure and ground state.", "The crystal lies 39 meV per atom above another structure of this formula, one from OQMD in space group C2/c.", "The ground state's bands, in r²SCAN+rVV10, touch or overlap only slightly, and that functional can close a real gap.", "Spin–orbit coupling takes the ground state's density of states at the Fermi level from 0.02 to 0.05 per eV per atom."]}, "run_times": {"this_property": ["r²SCAN+rVV10 single point, 7 runs: from 9 s (6 atoms, 81 k-points, cell with vacuum) to 3.3 min (12 atoms, 648 k-points) on 16 vCPUs (Intel Xeon), summing to 11 min.", "r²SCAN+rVV10 single point, 2 runs (6 atoms, cell with vacuum): 10 s (16 k-points) and 14 s (25 k-points) on 4 vCPUs (Intel Xeon).", "r²SCAN+rVV10 relaxation in a fixed cell, 10 runs (6 atoms, 81 k-points, cell with vacuum): from 17 s to 44 s (both of those: 5 steps) on 16 vCPUs (Intel Xeon), summing to 4.1 min.", "r²SCAN+rVV10 single point with band energies, 3 runs (6 atoms, cell with vacuum): from 10 s (16 k-points, bands at 50 k-points) to 12 s (25 k-points, bands at 38 k-points) on 16 vCPUs (Intel Xeon), summing to 33 s.", "r²SCAN+rVV10 single point with band energies, 5 runs (6 atoms, cell with vacuum): from 16 s (16 k-points, bands at 15 k-points) to 28 s (16 k-points, bands at 38 k-points) on 4 vCPUs (Intel Xeon), summing to 99 s.", "HSE06 single point with band energies, 4 runs: from 30 s (12 atoms, 48 k-points, bands at 14 k-points) to 40 s (6 atoms, 30 k-points, bands at 3 k-points) on 32 vCPUs, summing to 2.3 min.", "r²SCAN+rVV10+SOC single point with band energies, 2 runs (6 atoms, 16 k-points, cell with vacuum): 14 s (bands at 15 k-points) and 18 s (with a search for the band edges over many further k-points) on 16 vCPUs (Intel Xeon).", "Together these used 5.7 vCPU-hours."]}}